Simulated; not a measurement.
{"material": "Al₀.₅Ga₀.₅N/Al₀.₆₂₅Ga₀.₃₇₅N on Al₀.₅Ga₀.₅N(0001)", "family": "junctions of wurtzite nitrides and oxides", "design": {"substrate": "Al0.5Ga0.5N", "face": "0001", "first": "Al0.5Ga0.5N", "second": "Al0.625Ga0.375N"}, "junction": "Al₀.₅Ga₀.₅N/Al₀.₆₂₅Ga₀.₃₇₅N on Al₀.₅Ga₀.₅N(0001)", "substrate": "Al0.5Ga0.5N", "face": "0001", "method": "VASP. Each layer is strained to the substrate's lattice and relaxed in r²SCAN+rVV10. Its band edges are HSE06's, plus the shift that spin–orbit coupling gives the valence edge in r²SCAN. A superlattice of the two, relaxed in r²SCAN, lines them up. An alloy's conduction edge is the centre of its lowest unfolded valley.", "check_against_measurements": {"summary": "Against ten measured wurtzite junctions, all with GaN or ZnO as one side, changes in the barrier for holes were worse than predicting none. That comes from ScAlN on GaN, which missed a second-hand value (Jin et al., 2020, as quoted by Lonergan et al., 2026) by 0.79 eV. Our DFT code gives the same barrier within 0.01, and the cause is unchecked. Scandium was left out of these rules after that was seen. The other nine missed by 0.07 on average, where their measured barriers average only 0.11 and none is over 0.25, so they miss the bar too. Of four barriers for electrons, two came out at about half the measured value, and one at over twice it. Larger barriers are unchecked, and the gaps weren't scored.", "properties": {"barrier for electrons": {"bar": "missed, with only four measured junctions against the six needed, which were 0.18 eV off on barriers that average 0.33", "least_change_taken_as_resolved": "0.35 eV"}, "barrier for holes": {"bar": "missed, with an error in a change of 0.25 eV, or 0.09 without one junction with scandium, where predicting no change has 0.17 and the bar is half of that", "least_change_taken_as_resolved": "0.35 eV"}}, "failed": {"barrier for holes, counting one junction with scandium, which was then left out of the family": "an error in a change of 0.25 eV, against a bar of 0.09 and 0.17 for predicting no change"}}, "limits": "The atoms are at rest and the interfaces abrupt. Each layer is taken as coherent and uniform, whether or not it could be grown so. This method's gaps are mostly too small, by up to about 0.3 eV in cubic III–V compounds, 0.5 in cubic II–VI ones and 0.9 in ZnO, so it can close a narrow gap that is really open. On this polar face the layers' polarisation gives them fields. The barriers are the steps at the interfaces, without those. An alloy's small cell can split its top valence bands without any strain, which lifts its valence edge. The small cell also mixes the valleys, so the conduction edge can lie 0.3 eV above the cell's lowest level, and is then uncertain by about 0.1. The line-up is the mean over two cuts of the alloy's cell, of which the first is shown.", "definition": "A barrier is the step in energy that a carrier meets in passing from the first layer into the second, as the mean of the superlattice's two interfaces. For electrons it is the second layer's conduction edge less the first's, and for holes the first layer's valence edge less the second's.", "barriers_eV": {"HSE06": {"electrons": 0.177, "holes": 0.072}, "HSE06 with spin–orbit coupling": {"electrons": 0.177, "holes": 0.073}}, "alignment_as_calculated": "of type I, with both carriers in the first layer, though its smaller barrier is near enough to zero for the method's error to change the type", "fields_along_0001_in_the_superlattices_layers_MV_per_cm": [-0.9, 0.5], "first_layer": {"material": "Al0.5Ga0.5N", "cell": "one special quasirandom structure of 32 atoms", "unstrained_a_by_Vegards_law_A": 3.142, "mean_strain_in_plane_percent": 0.0, "strain_along_growth_axis_percent": 0.15, "mean_tensile_stress_in_plane_GPa": 0.3, "mean_bond_lengths_A": {"Al–N": 1.893, "Ga–N": 1.944}, "band_gap_eV": {"HSE06": 4.299, "HSE06 with spin–orbit coupling": 4.297}, "HSE06_valleys_above_conduction_edge_eV": {"Γ": [0.0], "U": [1.48, 1.49, 1.49], "K": [1.98], "M": [2.3, 2.32, 2.34]}, "r2SCAN_splitting_of_top_two_valence_bands_by_strain_and_the_cells_low_symmetry_eV": 0.024, "structure_before_relaxing": {"cell_A": [[6.284, 0.0, 0.0], [-3.142, 5.442, 0.0], [0.0, 0.0, 10.152]], "symbols": ["Al", "N", "Al", "N", "Ga", "N", "Ga", "N", "Al", "N", "Al", "N", "Ga", "N", "Ga", "N", "Al", "N", "Ga", "N", "Al", "N", "Ga", "N", "Ga", "N", "Al", "N", "Ga", "N", "Al", "N"], "positions_A": [[-0.0, 1.814, 1.269], [-0.0, 1.814, 3.172], [1.571, 0.907, 3.807], [1.571, 0.907, 0.634], [-0.0, 1.814, 6.345], [-0.0, 1.814, 8.248], [1.571, 0.907, 8.883], [1.571, 0.907, 5.71], [-1.571, 4.535, 1.269], [-1.571, 4.535, 3.172], [-0.0, 3.628, 3.807], [-0.0, 3.628, 0.634], [-1.571, 4.535, 6.345], [-1.571, 4.535, 8.248], [-0.0, 3.628, 8.883], [-0.0, 3.628, 5.71], [3.142, 1.814, 1.269], [3.142, 1.814, 3.172], [4.713, 0.907, 3.807], [4.713, 0.907, 0.634], [3.142, 1.814, 6.345], [3.142, 1.814, 8.248], [4.713, 0.907, 8.883], [4.713, 0.907, 5.71], [1.571, 4.535, 1.269], [1.571, 4.535, 3.172], [3.142, 3.628, 3.807], [3.142, 3.628, 0.634], [1.571, 4.535, 6.345], [1.571, 4.535, 8.248], [3.142, 3.628, 8.883], [3.142, 3.628, 5.71]]}, "structure_after_relaxing": {"cell_A": [[6.284, 0.0, 0.0], [-3.142, 5.442, 0.0], [0.0, 0.0, 10.167]], "symbols": ["Al", "N", "Al", "N", "Ga", "N", "Ga", "N", "Al", "N", "Al", "N", "Ga", "N", "Ga", "N", "Al", "N", "Ga", "N", "Al", "N", "Ga", "N", "Ga", "N", "Al", "N", "Ga", "N", "Al", "N"], "positions_A": [[0.003, 1.813, 1.282], [0.033, 1.831, 3.174], [1.575, 0.907, 3.775], [1.573, 0.905, 0.71], [0.009, 1.815, 6.326], [0.005, 1.814, 8.27], [1.578, 0.908, 8.913], [1.61, 0.925, 5.676], [-1.578, 4.533, 1.279], [-1.577, 4.535, 3.184], [-0.007, 3.627, 3.776], [-0.037, 3.609, 0.698], [-1.573, 4.536, 6.327], [-1.606, 4.519, 8.282], [-0.005, 3.63, 8.913], [-0.002, 3.63, 5.664], [3.139, 1.821, 1.272], [3.107, 1.838, 3.16], [4.708, 0.914, 3.797], [4.712, 0.948, 0.691], [3.134, 1.82, 6.333], [3.135, 1.855, 8.234], [4.705, 0.914, 8.898], [4.677, 0.927, 5.746], [1.58, 4.53, 1.274], [1.576, 4.497, 3.222], [3.148, 3.623, 3.791], [3.181, 3.605, 0.629], [1.575, 4.526, 6.337], [1.604, 4.513, 8.298], [3.146, 3.621, 8.898], [3.145, 3.586, 5.682]]}}, "second_layer": {"material": "Al0.625Ga0.375N", "cell": "one special quasirandom structure of 32 atoms", "unstrained_a_by_Vegards_law_A": 3.132, "mean_strain_in_plane_percent": 0.32, "strain_along_growth_axis_percent": -0.0, "mean_tensile_stress_in_plane_GPa": 1.8, "mean_bond_lengths_A": {"Al–N": 1.896, "Ga–N": 1.945}, "band_gap_eV": {"HSE06": 4.549, "HSE06 with spin–orbit coupling": 4.548}, "HSE06_valleys_above_conduction_edge_eV": {"Γ": [0.0], "U": [1.33, 1.36, 1.33], "K": [1.76], "M": [2.1, 2.19, 2.1]}, "r2SCAN_splitting_of_top_two_valence_bands_by_strain_and_the_cells_low_symmetry_eV": 0.059, "structure_before_relaxing": {"cell_A": [[6.284, 0.0, 0.0], [-3.142, 5.442, 0.0], [0.0, 0.0, 10.079]], "symbols": ["Al", "N", "Al", "N", "Al", "N", "Ga", "N", "Al", "N", "Ga", "N", "Ga", "N", "Al", "N", "Al", "N", "Al", "N", "Al", "N", "Ga", "N", "Al", "N", "Ga", "N", "Ga", "N", "Al", "N"], "positions_A": [[-0.0, 1.814, 1.26], [-0.0, 1.814, 3.15], [1.571, 0.907, 3.78], [1.571, 0.907, 0.63], [-0.0, 1.814, 6.299], [-0.0, 1.814, 8.189], [1.571, 0.907, 8.819], [1.571, 0.907, 5.669], [-1.571, 4.535, 1.26], [-1.571, 4.535, 3.15], [-0.0, 3.628, 3.78], [-0.0, 3.628, 0.63], [-1.571, 4.535, 6.299], [-1.571, 4.535, 8.189], [-0.0, 3.628, 8.819], [-0.0, 3.628, 5.669], [3.142, 1.814, 1.26], [3.142, 1.814, 3.15], [4.713, 0.907, 3.78], [4.713, 0.907, 0.63], [3.142, 1.814, 6.299], [3.142, 1.814, 8.189], [4.713, 0.907, 8.819], [4.713, 0.907, 5.669], [1.571, 4.535, 1.26], [1.571, 4.535, 3.15], [3.142, 3.628, 3.78], [3.142, 3.628, 0.63], [1.571, 4.535, 6.299], [1.571, 4.535, 8.189], [3.142, 3.628, 8.819], [3.142, 3.628, 5.669]]}, "structure_after_relaxing": {"cell_A": [[6.284, 0.0, 0.0], [-3.142, 5.442, 0.0], [0.0, 0.0, 10.098]], "symbols": ["Al", "N", "Al", "N", "Al", "N", "Ga", "N", "Al", "N", "Ga", "N", "Ga", "N", "Al", "N", "Al", "N", "Al", "N", "Al", "N", "Ga", "N", "Al", "N", "Ga", "N", "Ga", "N", "Al", "N"], "positions_A": [[-0.0, 1.814, 1.26], [0.0, 1.774, 3.153], [1.571, 0.91, 3.76], [1.571, 0.913, 0.694], [0.0, 1.808, 6.284], [-0.0, 1.852, 8.18], [1.571, 0.916, 8.838], [1.571, 0.944, 5.669], [-1.571, 4.532, 1.234], [-1.571, 4.576, 3.126], [-0.0, 3.629, 3.756], [-0.0, 3.619, 0.65], [-1.571, 4.54, 6.313], [-1.571, 4.497, 8.272], [0.0, 3.62, 8.844], [0.0, 3.593, 5.7], [3.142, 1.814, 1.26], [3.142, 1.774, 3.153], [4.713, 0.91, 3.76], [4.713, 0.913, 0.694], [3.142, 1.808, 6.284], [3.142, 1.852, 8.18], [4.713, 0.916, 8.838], [4.713, 0.944, 5.669], [1.571, 4.532, 1.234], [1.571, 4.576, 3.126], [3.142, 3.629, 3.756], [3.142, 3.619, 0.65], [1.571, 4.54, 6.313], [1.571, 4.497, 8.272], [3.142, 3.62, 8.844], [3.142, 3.593, 5.7]]}}, "superlattice_before_relaxing": {"cell_A": [[6.284, 0.0, 0.0], [-3.142, 5.442, 0.0], [0.0, 0.0, 30.398]], "symbols": ["Al", "N", "Al", "N", "Ga", "N", "Ga", "N", "Al", "N", "Al", "N", "Ga", "N", "Ga", "N", "Al", "N", "Ga", "N", "Al", "N", "Ga", "N", "Ga", "N", "Al", "N", "Ga", "N", "Al", "N", "Al", "N", "Al", "N", "Al", "N", "Al", "N", "Al", "N", "Ga", "N", "Ga", "N", "Al", "N", "Al", "N", "Al", "N", "Al", "N", "Ga", "N", "Al", "N", "Ga", "N", "Ga", "N", "Al", "N", "Al", "N", "Al", "N", "Al", "N", "Ga", "N", "Al", "N", "Ga", "N", "Ga", "N", "Al", "N", "Al", "N", "Al", "N", "Al", "N", "Ga", "N", "Al", "N", "Al", "N", "Al", "N", "Ga", "N"], "positions_A": [[0.003, 1.813, 1.282], [0.033, 1.831, 3.174], [1.575, 0.907, 3.775], [1.573, 0.905, 0.71], [0.009, 1.815, 6.326], [0.005, 1.814, 8.27], [1.578, 0.908, 8.913], [1.61, 0.925, 5.676], [-1.578, 4.533, 1.279], [-1.577, 4.535, 3.184], [-0.007, 3.627, 3.776], [-0.037, 3.609, 0.698], [-1.573, 4.536, 6.327], [-1.606, 4.519, 8.282], [-0.005, 3.63, 8.913], [-0.002, 3.63, 5.664], [3.139, 1.821, 1.272], [3.107, 1.838, 3.16], [4.708, 0.914, 3.797], [4.712, 0.948, 0.691], [3.134, 1.82, 6.333], [3.135, 1.855, 8.234], [4.705, 0.914, 8.898], [4.677, 0.927, 5.746], [1.58, 4.53, 1.274], [1.576, 4.497, 3.222], [3.148, 3.623, 3.791], [3.181, 3.605, 0.629], [1.575, 4.526, 6.337], [1.604, 4.513, 8.298], [3.146, 3.621, 8.898], [3.145, 3.586, 5.682], [0.003, 1.813, 11.449], [0.033, 1.831, 13.342], [1.575, 0.907, 13.943], [1.573, 0.905, 10.877], [-1.578, 4.533, 11.447], [-1.577, 4.535, 13.351], [-0.007, 3.627, 13.943], [-0.037, 3.609, 10.865], [3.139, 1.821, 11.439], [3.107, 1.838, 13.327], [4.708, 0.914, 13.964], [4.712, 0.948, 10.859], [1.58, 4.53, 11.441], [1.576, 4.497, 13.389], [3.148, 3.623, 13.958], [3.181, 3.605, 10.796], [0.0, 1.814, 16.511], [0.0, 1.774, 18.404], [1.571, 0.91, 19.011], [1.571, 0.913, 15.945], [0.0, 1.808, 21.535], [0.0, 1.852, 23.431], [1.571, 0.916, 24.089], [1.571, 0.944, 20.92], [-1.571, 4.532, 16.485], [-1.571, 4.576, 18.377], [-0.0, 3.629, 19.007], [0.0, 3.619, 15.901], [-1.571, 4.54, 21.564], [-1.571, 4.497, 23.523], [0.0, 3.62, 24.095], [0.0, 3.593, 20.951], [3.142, 1.814, 16.511], [3.142, 1.774, 18.404], [4.713, 0.91, 19.011], [4.713, 0.913, 15.945], [3.142, 1.808, 21.535], [3.142, 1.852, 23.431], [4.713, 0.916, 24.089], [4.713, 0.944, 20.92], [1.571, 4.532, 16.485], [1.571, 4.576, 18.377], [3.142, 3.629, 19.007], [3.142, 3.619, 15.901], [1.571, 4.54, 21.564], [1.571, 4.497, 23.523], [3.142, 3.62, 24.095], [3.142, 3.593, 20.951], [0.0, 1.814, 26.609], [0.0, 1.774, 28.502], [1.571, 0.91, 29.109], [1.571, 0.913, 26.043], [-1.571, 4.532, 26.583], [-1.571, 4.576, 28.475], [-0.0, 3.629, 29.105], [0.0, 3.619, 25.999], [3.142, 1.814, 26.609], [3.142, 1.774, 28.502], [4.713, 0.91, 29.109], [4.713, 0.913, 26.043], [1.571, 4.532, 26.583], [1.571, 4.576, 28.475], [3.142, 3.629, 29.105], [3.142, 3.619, 25.999]]}, "superlattice_after_relaxing": {"cell_A": [[6.284, 0.0, 0.0], [-3.142, 5.442, 0.0], [0.0, 0.0, 30.398]], "symbols": ["Al", "N", "Al", "N", "Ga", "N", "Ga", "N", "Al", "N", "Al", "N", "Ga", "N", "Ga", "N", "Al", "N", "Ga", "N", "Al", "N", "Ga", "N", "Ga", "N", "Al", "N", "Ga", "N", "Al", "N", "Al", "N", "Al", "N", "Al", "N", "Al", "N", "Al", "N", "Ga", "N", "Ga", "N", "Al", "N", "Al", "N", "Al", "N", "Al", "N", "Ga", "N", "Al", "N", "Ga", "N", "Ga", "N", "Al", "N", "Al", "N", "Al", "N", "Al", "N", "Ga", "N", "Al", "N", "Ga", "N", "Ga", "N", "Al", "N", "Al", "N", "Al", "N", "Al", "N", "Ga", "N", "Al", "N", "Al", "N", "Al", "N", "Ga", "N"], "positions_A": [[0.003, 1.806, 1.253], [0.034, 1.828, 3.158], [1.575, 0.908, 3.771], [1.57, 0.903, 0.644], [0.009, 1.815, 6.327], [0.004, 1.814, 8.278], [1.578, 0.908, 8.92], [1.609, 0.926, 5.676], [-1.572, 4.544, 1.273], [-1.573, 4.539, 3.18], [-0.007, 3.625, 3.768], [-0.037, 3.61, 0.688], [-1.575, 4.535, 6.323], [-1.607, 4.519, 8.287], [-0.006, 3.63, 8.919], [-0.002, 3.627, 5.662], [3.138, 1.808, 1.248], [3.107, 1.831, 3.145], [4.708, 0.915, 3.791], [4.713, 0.947, 0.633], [3.134, 1.82, 6.332], [3.135, 1.856, 8.24], [4.704, 0.914, 8.907], [4.677, 0.927, 5.746], [1.572, 4.541, 1.27], [1.573, 4.5, 3.22], [3.148, 3.62, 3.774], [3.179, 3.611, 0.683], [1.575, 4.525, 6.334], [1.605, 4.513, 8.304], [3.146, 3.621, 8.907], [3.145, 3.584, 5.674], [0.004, 1.815, 11.462], [0.036, 1.836, 13.358], [1.571, 0.908, 13.965], [1.573, 0.905, 10.893], [-1.577, 4.533, 11.465], [-1.574, 4.534, 13.377], [-0.006, 3.625, 13.98], [-0.037, 3.61, 10.878], [3.139, 1.822, 11.458], [3.106, 1.84, 13.355], [4.713, 0.916, 13.981], [4.711, 0.949, 10.877], [1.578, 4.529, 11.459], [1.574, 4.494, 13.414], [3.148, 3.625, 13.988], [3.181, 3.606, 10.813], [0.007, 1.812, 16.48], [0.004, 1.773, 18.38], [1.571, 0.911, 19.0], [1.572, 0.91, 15.867], [-0.0, 1.808, 21.529], [-0.0, 1.852, 23.43], [1.571, 0.917, 24.092], [1.571, 0.944, 20.912], [-1.57, 4.541, 16.465], [-1.571, 4.581, 18.36], [-0.0, 3.628, 18.991], [-0.002, 3.625, 15.883], [-1.571, 4.539, 21.56], [-1.571, 4.496, 23.524], [0.001, 3.619, 24.1], [-0.0, 3.592, 20.941], [3.136, 1.811, 16.482], [3.139, 1.773, 18.381], [4.713, 0.911, 18.992], [4.713, 0.912, 15.93], [3.143, 1.808, 21.529], [3.143, 1.852, 23.431], [4.713, 0.916, 24.095], [4.713, 0.945, 20.907], [1.571, 4.533, 16.47], [1.571, 4.576, 18.362], [3.143, 3.628, 18.991], [3.145, 3.624, 15.887], [1.571, 4.54, 21.558], [1.571, 4.497, 23.523], [3.142, 3.619, 24.1], [3.143, 3.592, 20.941], [0.001, 1.814, 26.623], [0.002, 1.774, 28.52], [1.571, 0.905, 29.128], [1.571, 0.913, 26.051], [-1.571, 4.531, 26.592], [-1.57, 4.575, 28.484], [-0.004, 3.628, 29.132], [0.001, 3.619, 26.007], [3.141, 1.814, 26.623], [3.14, 1.773, 28.52], [4.713, 0.91, 29.125], [4.713, 0.912, 26.055], [1.571, 4.53, 26.599], [1.57, 4.573, 28.496], [3.146, 3.628, 29.131], [3.141, 3.619, 26.008]]}, "run_times": ["r²SCAN+rVV10 relaxation of a strained layer in VASP, 2 runs (32 atoms): 1,103 to 1,251 s each on 16 vCPUs (AMD EPYC, Intel Xeon).", "r²SCAN and HSE06 levels of a strained layer in VASP, 2 runs (32 atoms): 1,408 to 1,611 s each on 16 vCPUs (AMD EPYC).", "r²SCAN levels of a strained layer, without and with spin–orbit coupling, in VASP, 2 runs (32 atoms): 646 to 774 s each on 16 vCPUs (AMD EPYC).", "r²SCAN relaxation of the superlattice in VASP, 2 runs (96 atoms): 971 to 1,436 s each on 60 vCPUs (AMD EPYC, Intel Xeon)."]}